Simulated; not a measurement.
{"material": "amorphous Sb₂₉Ge₂₇Te₃₆Se₈", "family": "selector and phase-change alloys", "design": {"base": "Te", "second": "Se", "second_percent": 8, "third": "Ge", "third_percent": 27, "fourth": "Sb", "fourth_percent": 29}, "nominal_atomic_percent": {"Ge": 27.0, "Sb": 29.0, "Se": 8.0, "Te": 36.0}, "method": "One cell of this glass, which learned potentials quenched from the melt and DFT then relaxed. One cell's values scatter about the glass's. The melts were cooled under a load, which was chosen to bring six trial glasses near their measured densities. So fast a quench leaves more disorder than a real glass has, and the composition may really crystallise or unmix. VASP then calculated the cells in r²SCAN+rVV10 at one k-point, without spin. A cell counts as relaxed if no force is over 0.15 eV/Å. A learned potential proposes how the ions follow a strain or a field, and directions in which it slides are pinned. That can leave one cell's modulus a fifth too high. The moduli are Voigt's averages, an upper bound. Neighbours are counted within 0.4 Å of the sum of their covalent radii but not across four-membered rings, and their means are over the atoms. The mean bond length averages each kind of bond's median. The formation energy is from the elements' crystals and molecules, whose runs had their own cutoff and k-meshes, with no correction. The electrons' responses are plain r²SCAN's. The spectrum is of independent electrons on a finer mesh, with the empty bands raised by HSE06's shift. Tauc's line is fitted where α is 100,000 to 400,000 per cm. The index is at 1550 nm, from that spectrum alone. The index leaves out the defects' absorption, below the Tauc gap or under 0.25 eV in r²SCAN. A nearly gapless cell's index can be a fifth from the others'.", "check_against_measurements": {"summary": "Against measurements on chalcogenide films and glasses, this method's mean error, and its root-mean-square error in a change, were: density 3% low and 4% (32 cases, and 1 with no value); Young's modulus 14% low and 20% (32 cases); index 7% high and 11% (18 cases); dielectric constant κ 4% high and 24% (8 cases, and 2 with no value); Tauc gap 22% low and 29% (27 cases). Over amorphous materials of all sorts, they were 1% high and 2% for 50 bond lengths, and 1% high and 13% for 53 coordination numbers. Between like materials the Tauc gap did no better than predicting no change. There were too few cases to judge dielectric constant κ. No formation energy or thermal conductivity was compared.", "properties": {"density": {"bar": "met", "least_change_taken_as_resolved": "10%"}, "Young's modulus": {"bar": "missed, with an error in a change of 20%, against a bar of 13% and 44% for predicting no change", "least_change_taken_as_resolved": "22%"}, "refractive index": {"bar": "missed, with an error in a change of 11%, against a bar of 3.5% and 22% for predicting no change", "least_change_taken_as_resolved": "13%"}, "mean bond length": {"bar": "missed, with an error in a change of 2.7% among films, against a bar of 2% and 22% for predicting no change", "least_change_taken_as_resolved": "4%"}, "mean coordination number": {"bar": "missed, with an error in a change of 13% (15% among films), against a bar of 10% and 69% for predicting no change", "least_change_taken_as_resolved": "17%"}}, "failed": {"Tauc gap, between like materials": "an error in a change of 29%, against a bar of 9% and 24% for predicting no change"}}, "atoms_in_the_cell": {"Ge": 28, "Sb": 30, "Se": 8, "Te": 37}, "density_g_per_cm3": 5.555, "youngs_modulus_gpa": 25.194, "mean_coordination": 2.913, "mean_bond_length_angstrom": 2.732, "formation_energy_ev_per_atom": 0.037, "bulk_modulus_gpa": 19.985, "shear_modulus_gpa": 9.766, "failures": [], "structure_from_the_learned_potential": {"cubic_cell_side_angstrom": 14.727, "positions_angstrom": {"Ge": [[3.665, 1.975, 7.18], [13.76, 14.421, 14.406], [2.77, 6.532, 10.959], [14.11, 10.911, 1.491], [8.964, 7.137, 3.206], [8.282, 13.568, 0.465], [4.391, 9.561, 13.635], [13.16, 13.857, 12.089], [4.215, 8.537, 11.354], [12.487, 6.407, 9.796], [6.478, 8.471, 5.127], [14.261, 8.127, 9.433], [9.274, 14.443, 2.653], [9.213, 12.866, 10.491], [13.72, 10.778, 9.326], [4.979, 12.071, 1.871], [3.376, 13.27, 5.073], [8.928, 5.546, 10.794], [11.622, 13.753, 3.062], [12.486, 12.742, 0.981], [6.71, 3.404, 1.756], [11.1, 12.392, 12.168], [12.4, 5.024, 11.831], [2.599, 9.253, 0.688], [10.77, 2.82, 9.018], [10.301, 3.048, 0.064], [13.464, 13.333, 6.714], [10.352, 12.171, 14.568]], "Sb": [[6.091, 10.959, 8.95], [0.463, 14.447, 2.891], [13.199, 2.189, 0.431], [2.399, 3.31, 10.826], [11.681, 12.139, 5.161], [12.95, 6.48, 5.284], [6.163, 8.733, 2.5], [9.891, 13.86, 6.754], [12.942, 0.985, 10.167], [14.018, 1.192, 6.193], [0.702, 1.327, 8.756], [6.57, 8.326, 10.065], [9.969, 6.21, 7.001], [1.354, 7.039, 1.584], [13.436, 8.319, 1.837], [12.563, 1.514, 3.198], [3.598, 10.111, 3.001], [7.052, 1.973, 12.612], [5.495, 5.972, 5.293], [10.291, 7.872, 9.41], [2.875, 8.453, 7.361], [3.513, 3.17, 3.436], [2.022, 13.562, 9.378], [1.708, 14.408, 0.276], [0.61, 5.651, 13.851], [10.414, 8.244, 13.084], [2.032, 4.733, 5.403], [5.679, 0.465, 10.541], [7.919, 9.787, 12.167], [6.768, 4.885, 12.307]], "Se": [[0.916, 6.773, 8.058], [6.595, 8.72, 14.131], [13.664, 8.814, 4.362], [10.409, 3.726, 11.665], [1.903, 0.597, 4.91], [12.275, 13.268, 8.814], [12.513, 4.581, 8.248], [1.137, 11.025, 14.607]], "Te": [[4.542, 12.18, 13.98], [0.778, 7.906, 12.158], [5.372, 1.707, 0.037], [9.767, 2.335, 2.678], [5.526, 2.592, 5.359], [2.666, 7.371, 4.585], [3.018, 10.287, 9.887], [4.583, 14.166, 7.412], [8.995, 11.205, 8.473], [9.622, 0.672, 13.632], [11.119, 1.748, 6.39], [12.168, 9.077, 7.516], [11.335, 5.836, 3.048], [1.29, 2.48, 0.879], [0.408, 12.283, 11.478], [8.188, 4.963, 0.047], [5.027, 3.057, 9.4], [0.798, 11.779, 7.299], [9.059, 8.727, 5.493], [12.251, 6.137, 14.181], [4.694, 14.392, 2.929], [7.138, 12.549, 12.046], [0.542, 11.741, 3.696], [8.302, 4.359, 8.473], [14.137, 3.07, 12.014], [5.294, 10.492, 6.261], [14.507, 4.58, 3.778], [7.85, 14.216, 4.832], [7.367, 11.273, 2.53], [8.618, 0.525, 9.551], [8.162, 5.041, 4.721], [4.804, 5.339, 2.093], [3.371, 4.88, 13.122], [12.296, 10.051, 11.896], [4.757, 6.448, 8.126], [10.199, 9.643, 0.77], [2.815, 0.685, 11.85]]}}, "structure_relaxed_by_dft": {"cubic_cell_side_angstrom": 14.888, "positions_angstrom": {"Ge": [[3.666, 2.201, 7.302], [13.951, 14.473, 14.575], [2.795, 6.545, 11.259], [14.244, 11.053, 1.566], [8.984, 7.428, 3.284], [8.357, 13.698, 0.437], [4.391, 9.761, 13.819], [13.359, 13.876, 12.25], [4.226, 8.593, 11.581], [12.677, 6.438, 9.8], [6.549, 8.67, 5.283], [14.32, 8.262, 9.32], [9.387, 14.649, 2.574], [9.321, 12.936, 10.706], [13.927, 10.991, 9.377], [5.162, 12.27, 2.006], [3.423, 13.497, 5.14], [9.168, 5.483, 10.781], [11.721, 13.924, 3.056], [12.612, 12.865, 1.014], [6.83, 3.552, 1.845], [11.258, 12.432, 12.343], [12.651, 5.145, 11.894], [2.71, 9.521, 0.817], [10.923, 2.876, 9.021], [10.458, 3.228, 0.039], [13.631, 13.514, 6.738], [10.481, 12.323, 14.722]], "Sb": [[6.245, 11.149, 9.089], [0.402, 14.456, 3.003], [13.332, 2.07, 0.453], [2.547, 3.265, 10.932], [11.792, 12.32, 5.177], [12.888, 6.44, 5.118], [6.291, 8.908, 2.602], [9.976, 13.967, 6.718], [12.952, 0.723, 10.254], [14.18, 1.245, 6.357], [0.574, 1.303, 9.002], [6.593, 8.52, 10.311], [10.077, 6.36, 7.057], [1.351, 7.331, 1.574], [13.513, 8.484, 1.789], [12.771, 1.472, 3.239], [3.758, 10.308, 3.135], [7.023, 1.995, 12.836], [5.489, 6.162, 5.392], [10.428, 7.851, 9.551], [2.941, 8.395, 7.562], [3.492, 3.325, 3.364], [2.106, 13.761, 9.489], [1.71, 14.479, 0.377], [0.734, 5.253, 14.166], [10.601, 8.307, 13.254], [1.81, 4.864, 5.176], [5.943, 0.412, 10.619], [8.017, 9.864, 12.401], [7.032, 4.896, 12.381]], "Se": [[0.957, 6.8, 8.155], [6.568, 8.768, 14.285], [13.428, 8.868, 4.333], [10.704, 3.758, 11.705], [1.883, 0.581, 4.899], [12.388, 13.401, 8.865], [12.642, 4.589, 8.23], [1.156, 11.202, 14.871]], "Te": [[4.653, 12.369, 14.283], [0.707, 7.598, 12.571], [5.516, 1.666, 0.197], [9.902, 2.382, 2.65], [5.446, 2.76, 5.352], [2.336, 7.514, 4.273], [2.962, 10.137, 9.847], [4.513, 14.528, 7.504], [9.107, 11.238, 8.708], [9.518, 0.866, 13.736], [11.307, 1.689, 6.432], [12.311, 9.12, 7.575], [11.188, 5.896, 2.934], [1.245, 2.411, 0.961], [0.422, 12.334, 11.491], [8.278, 5.092, 0.046], [5.24, 3.014, 9.507], [0.847, 12.007, 7.333], [9.188, 8.894, 5.659], [12.46, 6.159, 14.29], [4.823, 14.609, 3.038], [7.195, 12.628, 12.221], [0.517, 11.745, 3.818], [8.497, 4.293, 8.437], [14.479, 3.279, 12.168], [5.483, 10.784, 6.394], [14.487, 4.66, 3.497], [7.998, 14.534, 4.803], [7.572, 11.443, 2.602], [8.716, 0.455, 9.702], [8.117, 5.285, 4.713], [4.873, 5.479, 2.114], [3.478, 4.764, 13.29], [12.445, 10.105, 12.023], [4.909, 6.436, 8.281], [10.313, 9.792, 0.726], [2.861, 0.665, 11.998]]}}, "run_times": ["melt and quench on a learned NEP in LAMMPS, and an anneal on PET-MAD-S 1.6, 6 runs (97 to 103 atoms): 742 to 1,004 s each on 4 vCPUs (AMD EPYC, Intel Xeon).", "r²SCAN+rVV10 relaxation in VASP, 6 runs (97 to 103 atoms): 581 to 1,488 s each on 16 vCPUs (AMD EPYC, Intel Xeon).", "r²SCAN response to a field in VASP, 2 runs (97 to 103 atoms): 3,346 to 7,053 s each on 16 vCPUs (AMD EPYC, Intel Xeon).", "r²SCAN+rVV10 elastic constants in VASP, 6 runs (97 to 103 atoms): 1,036 to 1,810 s each on 16 vCPUs (AMD EPYC, Intel Xeon).", "HSE06 levels in VASP, 4 runs (97 to 103 atoms): 207 to 329 s each on 16 vCPUs (AMD EPYC).", "r²SCAN optical spectrum in VASP, 4 runs (97 to 103 atoms): 575 to 787 s each on 16 vCPUs (AMD EPYC, Intel Xeon).", "r²SCAN response to a field in VASP, with no result, 2 runs: 78 to 79 s each on 16 vCPUs (AMD EPYC, Intel Xeon).", "r²SCAN+rVV10 force constants in VASP (103 atoms): 409 s on 16 vCPUs (AMD EPYC)."]}